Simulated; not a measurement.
{"formula": "Sc6Zn3Ga", "space_group": "P2_1/m", "property": "electric field gradients and quadrupole couplings", "method": {"name": "r²SCAN", "program": "dft", "known_error": "In our tests on 74 crystals, 83 quadrupole couplings of various elements lay typically 10% from the measured ones, and within 25% four times in five, though small ones can be far off."}, "notes": ["The gradients are for atoms at rest. Vzz is the tensor's principal value of largest size. A coupling is the size of eQVzz/h, for the isotope's tabulated quadrupole moment Q (Stone, IAEA, INDC(NDS)-0833, 2021). A site's number counts its element's sites in the structure's order."], "caution": "Some of these results are doubtful; see the notes after them.", "structure": {"cell": {"a": 8.401, "b": 4.694, "c": 10.434, "beta": 106.74}, "sites": [["Sc", "2e", 0.0294, 0.25, 0.4063], ["Sc", "2e", 0.2562, 0.25, 0.9996], ["Sc", "2e", 0.3707, 0.25, 0.3292], ["Sc", "2e", 0.3821, 0.25, 0.6151], ["Sc", "2e", 0.6623, 0.25, 0.1802], ["Sc", "2e", 0.8532, 0.25, 0.828], ["Zn", "2e", 0.1154, 0.25, 0.7192], ["Zn", "2e", 0.7274, 0.25, 0.5322], ["Zn", "2e", 0.9745, 0.25, 0.1232], ["Ga", "2e", 0.5487, 0.25, 0.8829]], "relaxed_in": "r²SCAN", "starting_structure": "a calculated one from the Alexandria database"}, "values": {"sites": {"Sc1": {"Vzz_1e21_V_per_m2": -1.18, "asymmetry": 0.05, "isotope": "45Sc", "quadrupole_coupling_size_MHz": 6.26, "highest_NQR_line_MHz": 1.34}, "Sc2": {"Vzz_1e21_V_per_m2": -0.84, "asymmetry": 0.3, "isotope": "45Sc", "quadrupole_coupling_size_MHz": 4.45, "highest_NQR_line_MHz": 0.946}, "Sc3": {"Vzz_1e21_V_per_m2": -1.93, "asymmetry": 0.55, "isotope": "45Sc", "quadrupole_coupling_size_MHz": 10.3, "highest_NQR_line_MHz": 2.13}, "Sc4": {"Vzz_1e21_V_per_m2": -0.99, "asymmetry": 0.38, "isotope": "45Sc", "quadrupole_coupling_size_MHz": 5.25, "highest_NQR_line_MHz": 1.11}, "Sc5": {"Vzz_1e21_V_per_m2": 1.19, "asymmetry": 0.84, "isotope": "45Sc", "quadrupole_coupling_size_MHz": 6.34, "highest_NQR_line_MHz": 1.26}, "Sc6": {"Vzz_1e21_V_per_m2": -0.85, "asymmetry": 0.01, "isotope": "45Sc", "quadrupole_coupling_size_MHz": 4.52, "highest_NQR_line_MHz": 0.969}, "Zn1": {"Vzz_1e21_V_per_m2": 3.65, "asymmetry": 0.57, "isotope": "67Zn", "quadrupole_coupling_size_MHz": 10.8, "highest_NQR_line_MHz": 3.05}, "Zn2": {"Vzz_1e21_V_per_m2": -3.44, "asymmetry": 0.44, "isotope": "67Zn", "quadrupole_coupling_size_MHz": 10.1, "highest_NQR_line_MHz": 2.94}, "Zn3": {"Vzz_1e21_V_per_m2": 1.73, "asymmetry": 0.85, "isotope": "67Zn", "quadrupole_coupling_size_MHz": 5.1, "highest_NQR_line_MHz": 1.38}, "Ga": {"Vzz_1e21_V_per_m2": 2.18, "asymmetry": 0.66, "Vzz_axis": "at 53° to its shortest bond (to Sc)", "isotope": "69Ga", "quadrupole_coupling_size_MHz": 9.01, "highest_NQR_line_MHz": 4.81}}}, "ground_state": {"method": "r²SCAN", "program": "dft", "energy_above_hull_meV_per_atom": 58, "magnetic_order": "none"}, "notes_on_the_results": {"notes": ["By Löwdin's projections, Ga's p orbital along the axis of Vzz holds 0.98 electrons, and the two across it 1.04 each on average. These counts move charge from anions to cations, so they compare only between sites with like neighbours, and to about 0.03 electron. In our tests an imbalance of under 0.2 electron followed the gradient poorly.", "At Sc1, Sc2, Sc3, Sc4, Sc5, Sc6, Zn1, Zn2 and Zn3, a coarser mesh of k-points may change the gradient by up to a quarter, or by 0.04 × 10²¹ V/m² where it is small.", "Where the asymmetry is near 1, Vzz's sign and axis say little."]}, "run_times": {"this_property": ["r²SCAN single point with electric field gradients, 2 runs (20 atoms): 48 s (240 k-points) and 80 s (480 k-points) on 16 vCPUs (Intel Xeon).", "r²SCAN single point (20 atoms, 240 k-points): 48 s on 16 vCPUs (Intel Xeon).", "Together these used 47 vCPU-minutes."]}}